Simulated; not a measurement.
{"material": "amorphous Si₂₄S₇₆", "family": "selector and phase-change alloys", "design": {"base": "S", "second": "Si", "second_percent": 24, "third": null, "third_percent": 0, "fourth": null, "fourth_percent": 0}, "nominal_atomic_percent": {"S": 76.0, "Si": 24.0}, "method": "One cell of this glass, which learned potentials quenched from the melt and DFT then relaxed. One cell's values scatter about the glass's. The melts were cooled under a load, which was chosen to bring six trial glasses near their measured densities. So fast a quench leaves more disorder than a real glass has, and the composition may really crystallise or unmix. VASP then calculated the cells in r²SCAN+rVV10 at one k-point, without spin. A learned potential proposes how the ions follow a strain or a field, and directions in which it slides are pinned. That can leave one cell's modulus a fifth too high. The moduli are Voigt's averages, an upper bound. Neighbours are counted within 0.4 Å of the sum of their covalent radii but not across four-membered rings, and their means are over the atoms. The mean bond length averages each kind of bond's median. The formation energy is from the elements' crystals and molecules, with no correction. The electrons' responses are plain r²SCAN's. The spectrum is of independent electrons on a finer mesh, with the empty bands raised by HSE06's shift. Tauc's line is fitted where α is 100,000 to 400,000 per cm. The index is at 1550 nm, from that spectrum alone. The index leaves out the defects' absorption, below the Tauc gap or under 0.25 eV in r²SCAN. A nearly gapless cell's index can be a fifth from the others'.", "check_against_measurements": {"summary": "Against measurements on chalcogenide films and glasses, this method's mean error, and its root-mean-square error in a change, were: density 3% low and 4% (32 cases, and 1 with no value); Young's modulus 14% low and 20% (32 cases); index 7% high and 11% (18 cases); dielectric constant κ 4% high and 24% (8 cases, and 2 with no value); Tauc gap 22% low and 29% (27 cases). Over amorphous materials of all sorts, they were 1% high and 2% for 50 bond lengths, and 1% high and 13% for 53 coordination numbers. Between like materials the Tauc gap did no better than predicting no change. There were too few cases to judge dielectric constant κ. No formation energy or thermal conductivity was compared.", "properties": {"density": {"bar": "met", "least_change_taken_as_resolved": "10%"}, "Young's modulus": {"bar": "missed, with an error in a change of 20%, against a bar of 13% and 44% for predicting no change", "least_change_taken_as_resolved": "22%"}, "refractive index": {"bar": "missed, with an error in a change of 11%, against a bar of 3.5% and 22% for predicting no change", "least_change_taken_as_resolved": "13%"}, "mean bond length": {"bar": "missed, with an error in a change of 2.7% among films, against a bar of 2% and 22% for predicting no change", "least_change_taken_as_resolved": "4%"}, "mean coordination number": {"bar": "missed, with an error in a change of 13% (15% among films), against a bar of 10% and 69% for predicting no change", "least_change_taken_as_resolved": "17%"}}, "failed": {"Tauc gap, between like materials": "an error in a change of 29%, against a bar of 9% and 24% for predicting no change"}}, "atoms_in_the_cell": {"S": 76, "Si": 24}, "density_g_per_cm3": 1.879, "youngs_modulus_gpa": 11.97, "mean_coordination": 2.48, "mean_bond_length_angstrom": 2.123, "formation_energy_ev_per_atom": -0.447, "static_dielectric_constant": 4.603, "refractive_index": 1.88, "tauc_gap_ev": 3.113, "bulk_modulus_gpa": 9.819, "shear_modulus_gpa": 4.615, "electronic_dielectric_constant": 3.684, "hse06_gap_between_levels_at_gamma_ev": 3.315, "failures": [], "structure_from_the_learned_potential": {"cubic_cell_side_angstrom": 13.996, "positions_angstrom": {"S": [[5.571, 7.061, 0.482], [8.573, 9.353, 6.875], [1.236, 2.001, 3.352], [5.23, 10.371, 1.88], [5.097, 13.374, 5.402], [10.504, 2.217, 6.562], [2.554, 4.817, 5.256], [5.766, 2.869, 9.778], [13.645, 6.192, 8.619], [7.96, 4.33, 4.842], [4.195, 10.744, 7.462], [9.916, 11.263, 3.444], [4.195, 4.545, 12.567], [8.455, 11.169, 10.292], [10.113, 3.142, 10.875], [13.787, 10.634, 13.392], [12.076, 3.057, 10.161], [6.805, 6.882, 11.162], [13.177, 12.151, 10.616], [10.36, 0.301, 1.464], [3.26, 1.809, 7.522], [11.867, 2.928, 13.567], [11.966, 10.523, 6.163], [0.165, 7.406, 0.385], [11.98, 13.591, 11.493], [7.309, 1.982, 6.968], [9.215, 12.892, 7.079], [6.283, 11.668, 5.294], [10.068, 13.375, 8.929], [10.217, 8.768, 7.951], [13.071, 10.12, 2.86], [10.975, 6.21, 4.858], [2.962, 1.256, 0.586], [2.286, 8.837, 2.899], [6.705, 4.13, 1.306], [4.414, 12.628, 13.152], [2.646, 5.511, 9.297], [11.826, 6.155, 11.971], [11.715, 12.942, 0.636], [2.316, 13.943, 7.344], [2.926, 4.606, 1.767], [9.323, 4.845, 8.191], [2.95, 7.095, 7.96], [6.184, 1.678, 12.944], [10.85, 12.494, 12.849], [6.042, 0.014, 1.906], [5.257, 6.233, 3.917], [5.196, 13.444, 9.085], [13.382, 3.625, 5.731], [10.107, 4.425, 2.033], [1.026, 4.634, 8.434], [3.074, 9.407, 13.467], [6.2, 6.299, 9.284], [8.582, 13.306, 10.287], [9.192, 7.912, 9.552], [7.392, 12.81, 0.848], [13.854, 5.282, 2.973], [7.601, 5.261, 12.188], [11.119, 3.102, 3.273], [0.621, 4.513, 12.302], [8.56, 0.455, 4.154], [3.108, 1.542, 11.1], [6.809, 9.981, 12.921], [0.688, 11.871, 11.967], [4.668, 2.589, 3.636], [6.635, 10.674, 10.95], [0.912, 7.961, 11.275], [0.425, 7.912, 5.6], [12.198, 13.447, 4.265], [7.821, 7.473, 6.339], [10.233, 2.031, 12.594], [8.271, 7.113, 2.717], [4.812, 10.271, 5.521], [0.43, 9.656, 8.335], [2.038, 11.941, 1.96], [1.225, 11.365, 5.294]], "Si": [[4.803, 2.709, 11.677], [3.008, 2.525, 2.287], [11.908, 11.322, 4.194], [13.994, 9.894, 6.266], [8.936, 0.812, 6.227], [9.33, 5.52, 3.685], [8.791, 3.505, 6.628], [0.895, 3.923, 4.258], [10.239, 13.377, 3.383], [5.979, 5.166, 13.586], [12.265, 4.622, 4.217], [3.15, 10.167, 1.472], [4.321, 1.375, 9.328], [5.896, 11.461, 0.156], [13.872, 6.519, 12.457], [12.555, 4.144, 11.946], [1.115, 10.581, 3.316], [6.47, 6.089, 2.154], [4.9, 0.467, 0.164], [8.076, 6.586, 8.283], [1.02, 8.929, 13.168], [0.892, 7.675, 7.675], [3.93, 4.622, 3.649], [4.187, 12.889, 7.295]]}}, "structure_relaxed_by_dft": {"cubic_cell_side_angstrom": 14.009, "positions_angstrom": {"S": [[5.594, 7.048, 0.469], [8.545, 9.373, 6.892], [1.23, 2.021, 3.35], [5.223, 10.389, 1.897], [5.135, 13.393, 5.395], [10.498, 2.21, 6.59], [2.558, 4.84, 5.259], [5.75, 2.876, 9.777], [13.64, 6.192, 8.653], [7.967, 4.305, 4.858], [4.218, 10.756, 7.457], [9.913, 11.294, 3.424], [4.195, 4.532, 12.592], [8.418, 11.172, 10.287], [10.11, 3.14, 10.882], [13.796, 10.62, 13.426], [12.066, 3.089, 10.158], [6.837, 6.877, 11.197], [13.268, 12.197, 10.664], [10.379, 0.317, 1.441], [3.24, 1.839, 7.537], [11.866, 2.915, 13.57], [11.96, 10.536, 6.145], [0.194, 7.396, 0.39], [12.01, 13.609, 11.482], [7.312, 1.949, 6.981], [9.249, 12.893, 7.056], [6.293, 11.675, 5.279], [10.074, 13.379, 8.93], [10.198, 8.843, 7.961], [13.079, 10.148, 2.852], [10.98, 6.196, 4.871], [2.985, 1.231, 0.619], [2.269, 8.842, 2.902], [6.715, 4.12, 1.305], [4.429, 12.65, 13.183], [2.637, 5.502, 9.286], [11.85, 6.15, 12.005], [11.721, 12.955, 0.613], [2.332, 13.982, 7.27], [2.928, 4.618, 1.764], [9.289, 4.835, 8.209], [2.919, 7.125, 7.988], [6.207, 1.677, 12.934], [10.885, 12.507, 12.829], [6.087, 0.036, 1.909], [5.279, 6.228, 3.908], [5.18, 13.457, 9.094], [13.392, 3.625, 5.74], [10.107, 4.403, 2.047], [1.022, 4.644, 8.434], [3.078, 9.415, 13.495], [6.202, 6.365, 9.312], [8.587, 13.324, 10.268], [9.228, 7.939, 9.561], [7.41, 12.81, 0.869], [13.881, 5.303, 2.991], [7.611, 5.231, 12.195], [11.166, 3.098, 3.261], [0.63, 4.505, 12.33], [8.585, 0.489, 4.139], [3.116, 1.532, 11.129], [6.787, 9.994, 12.933], [0.712, 11.906, 12.064], [4.666, 2.606, 3.633], [6.616, 10.673, 10.957], [0.918, 7.961, 11.291], [0.413, 7.909, 5.606], [12.192, 13.467, 4.255], [7.865, 7.468, 6.343], [10.23, 2.031, 12.594], [8.291, 7.094, 2.721], [4.827, 10.289, 5.516], [0.367, 9.665, 8.34], [2.049, 11.95, 1.98], [1.233, 11.347, 5.309]], "Si": [[4.809, 2.705, 11.686], [3.008, 2.54, 2.291], [11.903, 11.347, 4.181], [13.978, 9.891, 6.262], [8.944, 0.8, 6.224], [9.334, 5.491, 3.706], [8.782, 3.483, 6.653], [0.898, 3.935, 4.273], [10.245, 13.405, 3.36], [5.989, 5.148, 13.591], [12.286, 4.628, 4.214], [3.145, 10.172, 1.485], [4.301, 1.377, 9.339], [5.901, 11.474, 0.177], [13.897, 6.511, 12.479], [12.574, 4.142, 11.96], [1.107, 10.592, 3.321], [6.491, 6.078, 2.142], [4.937, 0.482, 0.17], [8.091, 6.611, 8.304], [1.029, 8.925, 13.182], [0.855, 7.683, 7.689], [3.928, 4.636, 3.643], [4.201, 12.91, 7.278]]}}, "run_times": ["melt and quench on a learned NEP in LAMMPS, and an anneal on PET-MAD-S 1.6, 6 runs (100 atoms): 703 to 1,522 s each on 4 vCPUs (AMD EPYC, Intel Xeon).", "r²SCAN+rVV10 relaxation in VASP, 6 runs (100 atoms): 220 to 1,045 s each on 16 vCPUs (AMD EPYC, Intel Xeon).", "r²SCAN response to a field in VASP, 4 runs (100 atoms): 855 to 1,956 s each on 16 vCPUs (AMD EPYC, Intel Xeon).", "r²SCAN+rVV10 force constants in VASP, 4 runs (100 atoms): 441 to 640 s each on 16 vCPUs (AMD EPYC, Intel Xeon).", "r²SCAN+rVV10 elastic constants in VASP, 5 runs (100 atoms): 710 to 1,069 s each on 16 vCPUs (AMD EPYC, Intel Xeon).", "HSE06 levels in VASP, 4 runs (100 atoms): 120 to 160 s each on 16 vCPUs (AMD EPYC, Intel Xeon).", "r²SCAN optical spectrum in VASP, 4 runs (100 atoms): 339 to 456 s each on 16 vCPUs (Intel Xeon).", "r²SCAN+rVV10 elastic constants in VASP, with no result: 796 s on 16 vCPUs (Intel Xeon)."]}